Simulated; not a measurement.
{"formula": "Fe8Si", "space_group": "I4/mmm", "property": "optical response and colour of a metal", "method": {"name": "r²SCAN", "program": "dft", "known_error": "In our tests on 21 metals, its reflectance near 633 nm missed the measured one by 4 percentage points in the median, but by 19 to 28 in copper, TiN and AuAl₂, and in an earlier test by 38 in VN."}, "notes": ["The spectrum is that of independent particles, without local fields or spin–orbit coupling. The free electrons' damping isn't calculated, but taken as 0.1 eV. The transitions between bands are smeared by 0.1 eV, and their lifetimes, which would smooth peaks and dips, are left out.", "A reflectance is a flat surface's at normal incidence, and the colour is that of its mirror reflection in daylight. They and ε are means over polarisations. The film is free-standing and has that mean ε, and the sunlight is AM1.5G. The sphere is far smaller than the wavelength, and a value for a range is a mean over photon energy.", "These are the figures of the magnetic order that is given, and can change much with that order. The plasma energy and colour can be far off if the moments are false.", "The lowest plasmon is taken as the first energy at which ε₁ rises through zero with an ε₂ under 2, or under 5 if that zero is sharp. The strongest peak of energy loss can lie far higher. Over 8 eV ε₁ often grazes zero, so the plasmon can be many eV wide, and another zero could have counted. Its energy hasn't been tested against measurement.", "The remaining notes are on the crystal's structure and ground state.", "r²SCAN puts the magnetic metals Cr, Fe and Co too low in energy beside many of their compounds, so one that has been made can seem unstable, most of all where that element is among its competing phases.", "r²SCAN can give a metal moments that are too large, or that the real one lacks, and can choose the wrong order."], "structure": {"cell": {"a": 7.33, "c": 3.929}, "sites": [["Fe", "8h", 0.3365, 0.3365, 0], ["Fe", "8i", 0.3289, 0, 0], ["Si", "2a", 0, 0, 0]], "relaxed_in": "r²SCAN", "starting_structure": "a calculated one from the Alexandria database"}, "values": {"unscreened_plasma_energy_of_free_electrons_eV": 5.18, "least_unscreened_plasma_energy_over_polarisations_eV": 5.07, "polarisation_of_plasmon_and_onset": "none, as they are those of the mean ε", "lowest_plasmon_eV": 18.96, "interband_onset_eV": null, "reflectance_percent": {"450 nm": 52, "550 nm": 56, "633 nm": 59, "650 nm": 59}, "permittivity_at_633_nm": {"ε1": -4.3, "ε2": 20}, "interband_ε2": {"0.5 eV": 80, "0.75 eV": 46, "1 eV": 34, "1.25 eV": 28, "1.5 eV": 23, "2 eV": 19, "3 eV": 14, "5 eV": 6.6}, "plasmonic_quality_−ε1/ε2_at_633_nm": 0.22, "colour_CIELAB": {"L*": 80, "a*": 1, "b*": 4, "C*": 4}, "sunlight_absorbed_by_an_opaque_piece_percent": 36, "daylight_through_a_10_nm_film_percent": 24, "width_of_hyperbolic_range_eV": 0.0, "absorption_of_a_small_sphere_in_water_um2_per_um3": {"400 to 700 nm": 16, "700 to 1350 nm": 5.0}, "mean_interband_ε2_from_800_to_2500_nm": 39}, "ground_state": {"method": "r²SCAN", "program": "dft", "energy_above_hull_meV_per_atom": 80, "magnetic_order": "ferromagnetic"}, "notes_on_the_results": {"notes": ["The free electrons' plasma energy is 5.18 eV (5.1 across c and 5.4 along c). The mean ε₁ first rises through zero at 6.68 eV, but with an ε₂ of 4.7 that is too damped to count as a plasmon. With such a loss a zero counts only if its width is under a fifth of its energy, and this one's width is 5.73 eV. The lowest zero that is sharp, or has little loss, is the plasmon at 18.96 eV.", "Up to 8 eV, the mean ε₂ of the transitions between bands has a local peak of 5.6 at 7.2 eV. It is already over 1 at 0.3 eV, the lowest energy that is looked at, so no onset is given. A clear window, in which it stays under 1 just above the plasmon, is looked for only where the plasmon lies under 5 eV.", "The absorption of a small sphere of it in water has no strong, clear peak between 0.5 and 5 eV, but rises to 78 μm² per μm³ by 5 eV. The sphere's plasmon needs ε₁ near −3.5 and a small ε₂.", "From 6.45 eV to 7.34 eV, ε₁ is negative for one polarisation and positive for another, and that is the widest of several such stretches. But to count as hyperbolic it has to be larger in size than ε₂ in both, and no such range is 0.05 eV wide. Within that stretch it comes nearest at 6.59 eV, where ε is −0.51 + 4.9i across c and 0.45 + 4.1i along c.", "The remaining notes are on the crystal's structure and ground state.", "The crystal lies 80 meV per atom above another structure of this formula, one from our own calculations in space group C2/m."]}, "run_times": {"this_property": ["r²SCAN single point with independent-particle optics (9 atoms, 1,029 k-points, 75 empty bands, spin-polarised): 15 min on 16 vCPUs (AMD EPYC)."]}}